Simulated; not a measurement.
{"formula": "TmCo4B", "space_group": "P6/mmm", "property": "surface energy and work function", "of": {"face": "(1 0 -1 1)", "termination": "half a plane of Tm, with Co at 0.62 Å beneath it as cut"}, "method": {"name": "r²SCAN on a slab", "program": "our DFT code", "known_error": "In our r²SCAN tests on four faces of Fe and Ni, work functions were 0.25 to 1.0 eV too low, and Fe's mean surface energy matched measurement; other magnets' are untested."}, "notes": ["The slab was started in the crystal's magnetic order, and no other was tried at the face.", "The surface stress is rough: in our test on one face of a metal, it went from 0.8 to 1.9 N/m with the mesh and the thickness.", "The moments are sizes, for each element's outermost atoms, however deep those lie. Each is within a sphere whose radius is about 0.4 of its atom's shortest bond, so a change in that bond at the face changes the value by that alone.", "The cut leaves half of one plane on each side, and a face that ends in a whole plane can have very different values.", "The cut breaks 30.3 Tm–Co (2.85 to 3.15 Å), 25.3 Co–Co (2.39 to 2.90 Å), 7.6 Tm–B (2.82 to 2.89 Å), 5.1 Co–B (2.03 Å) and 2.5 Tm–Tm (3.37 Å) bonds per nm², for the two new faces together.", "The slab is bare and stoichiometric. A learned potential (PET-OMat) chose its cut and starting positions, from which r²SCAN relaxed it, with its middle held. A reconstruction may have been missed, and no other thickness was tried.", "The remaining notes are on the crystal's structure and ground state.", "Tm is calculated as trivalent, with its 4f electrons held in the core, so their moment and levels are left out. Its PAW file is pslibrary's, regenerated with an added f projector that was set by agreement with VASP.", "r²SCAN puts the magnetic metals Cr, Fe and Co too low in energy beside many of their compounds, so one that has been made can seem unstable, most of all where that element is among its competing phases.", "r²SCAN can give a metal moments that are too large, or that the real one lacks, and can choose the wrong order."], "caution": "The crystal's structure or ground state is in some doubt; see the notes after the results.", "values": {"surface_energy_J_per_m2": 2.31, "work_function_eV": 3.91, "tensile_surface_stress_averaged_over_directions_N_per_m": 0.9, "outer_atoms_move_out_from_slab_middle_A": {"Tm": -0.1}, "moment_within_spheres_of_topmost_atoms_μB": {"Co": 1.9}, "their_moment_within_spheres_in_the_crystal_μB": {"Co": 1.91}}, "structure": {"cell": {"a": 4.97, "c": 6.744}, "sites": [["Tm", "1a", 0, 0, 0], ["Tm", "1b", 0, 0, 0.5], ["Co", "2c", "1/3", "2/3", 0], ["Co", "6i", 0.5, 0, 0.2856], ["B", "2d", "1/3", "2/3", 0.5]], "relaxed_in": "r²SCAN", "starting_structure": "a calculated one from the Materials Project", "slab": {"atoms": 72, "thickness_A": 10.9, "surface_cell": {"a": 4.94, "b": 16.03, "gamma": 89.3}}}, "ground_state": {"method": "r²SCAN", "program": "our DFT code", "energy_above_hull_meV_per_atom": 46, "magnetic_order_without_4f_moments": "ferromagnetic", "kind_of_order_is_decided_in_this_method": false}, "notes_on_the_results": {"notes": ["Another cut of this face gives 2.32 J/m², as the mean of its two sides.", "The remaining notes are on the crystal's structure and ground state.", "The magnetic order is undecided, since no other order was obtained on this structure.", "A distortion to a lower symmetry strains the crystal by up to 1.3% and shifts atoms by up to 0.04 Å, which is averaged out in the structure that is given."]}, "run_times": {"this_property": ["The learned potential PET-OMat, first guess at the structure, which DFT may not use (12 atoms): 9 s on 4 vCPUs (AMD EPYC).", "The learned potential PET-OMat, screening and relaxations of candidate slabs, 3 runs (at most 96 atoms): from 83 s (1 face) to 3.8 min (12 faces) on 16 vCPUs, summing to 6.9 min.", "Our DFT code, r²SCAN relaxation in a fixed cell, 4 runs (spin-polarised, cell with vacuum): from 90 s (24 atoms, 64 k-points, 5 steps) to 9.1 min (72 atoms, 24 k-points, 5 steps) on 16 vCPUs (AMD EPYC), summing to 22 min.", "Our DFT code, r²SCAN single point, 8 runs (spin-polarised): from 37 s (12 atoms, 1,210 k-points) to 10 min (72 atoms, 44 k-points, cell with vacuum) on 16 vCPUs (AMD EPYC), summing to 33 min.", "Together these used 16 vCPU-hours.", "These runs were for 4 cuts of its faces together."]}}